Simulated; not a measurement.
{"formula": "LaPdCuGe2", "space_group": "I-4m2", "property": "electric field gradients and quadrupole couplings", "method": {"name": "r²SCAN", "program": "dft", "known_error": "In our tests on 74 crystals, 83 quadrupole couplings of various elements lay typically 10% from the measured ones, and within 25% four times in five, though small ones can be far off."}, "notes": ["The gradients are for atoms at rest. Vzz is the tensor's principal value of largest size. A coupling is the size of eQVzz/h, for the isotope's tabulated quadrupole moment Q (Stone, IAEA, INDC(NDS)-0833, 2021)."], "caution": "Some of these results are doubtful; see the notes after them.", "values": {"sites": {"La": {"Vzz_1e21_V_per_m2": 0.9, "asymmetry": 0.0, "isotope": "139La", "quadrupole_coupling_size_MHz": 4.5, "highest_NQR_line_MHz": 0.965}, "Pd": {"Vzz_1e21_V_per_m2": null}, "Cu": {"Vzz_1e21_V_per_m2": 0.07, "asymmetry": 0.0, "Vzz_axis": "along c", "isotope": "63Cu", "quadrupole_coupling_size_MHz": 0.351, "highest_NQR_line_MHz": 0.175}, "Ge": {"Vzz_1e21_V_per_m2": 7.0, "asymmetry": 0.14, "isotope": "73Ge", "quadrupole_coupling_size_MHz": 33.2, "highest_NQR_line_MHz": 5.52}}}, "structure": {"cell": {"a": 4.303, "c": 10.182}, "sites": [["La", "2a", 0, 0, 0], ["Pd", "2c", 0, 0.5, 0.25], ["Cu", "2d", 0, 0.5, 0.75], ["Ge", "4e", 0, 0, 0.3756]], "relaxed_in": "r²SCAN", "starting_structure": "a calculated one from the Alexandria database"}, "ground_state": {"method": "r²SCAN", "program": "dft", "energy_above_hull_meV_per_atom": 2, "magnetic_order": "none"}, "notes_on_the_results": {"notes": ["In 10²¹ V/m², Vzz comes out as −0.02 (asymmetry 0.00) at Pd. That isn't given as a value, since it changes much with the k-points.", "At Cu, a coarser mesh of k-points changes the gradient by 12%.", "By Löwdin's projections, Cu's d orbitals hold 9.71 electrons, and dxy + dx²−y² − (dxz + dyz)/2 − dz² is +0.01, with z along the axis of Vzz. These counts move charge from anions to cations, so they compare only between sites with like neighbours, and to about 0.03 electron. A positive imbalance makes Vzz more positive, but uneven p orbitals, which aren't counted, often outweigh it.", "At La and Ge, a coarser mesh of k-points may change the gradient by up to a quarter, or by 0.04 × 10²¹ V/m² where it is small."]}, "run_times": {"this_property": ["r²SCAN single point with electric field gradients, 2 runs (5 atoms): 34 s (2,025 k-points) and 63 s (4,608 k-points) on 4 vCPUs (AMD EPYC).", "r²SCAN single point (5 atoms, 972 k-points): 17 s on 4 vCPUs (AMD EPYC).", "Together these used 7.6 vCPU-minutes."]}}